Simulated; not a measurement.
{"formula": "TiNi3", "space_group": "P6_3/mmc", "property": "relaxed structure and ground state", "method": {"name": "r²SCAN-L", "program": "VASP 6.6.1", "in_general": "The crystal is relaxed with density functional theory in VASP, a plane-wave PAW code, using r²SCAN-L, a meta-GGA functional that takes the density's Laplacian in place of the orbitals' kinetic energy, with spin. DFT starts from a learned potential's guess (PET-MAD or PET-OMat) where that lies near the starting structure, and from the starting structure too where the guess goes far. A few collinear magnetic orders are tried wherever a moment survives, and the relaxation keeps the starting symmetry unless such an order lowers it. All this is at 0 K, for perfectly ordered crystals, without zero-point energy, spin–orbit coupling, a Hubbard U or long-range dispersion forces. VASP gives the energies, forces and stresses, and our own optimiser moves the atoms and the cell, with the stress corrected for the finite cutoff. With moments it converges badly in VASP at these settings. In our tests on 16 small magnets a tenth of its runs failed, and only four crystals had a result after four or more hours on 16 CPUs. Four elements that it doesn't take here converged in it to energies that seem too low by over 0.1 eV per atom, and a compound could do the same.", "caveats": ["In our tests this functional took one or more elements, which it isn't run on, to energies that seem too low by over 0.1 eV per atom. A compound could do the same."]}, "values": {"volume_Å3_per_atom": 11.58, "density_g_per_cm3": 8.03, "formation_energy_eV_per_atom": -0.462, "band_gap_eV": 0.0, "magnetic_order": "none"}, "structure": {"cell": {"a": 5.082, "c": 8.282}, "sites": [["Ti", "2a", 0, 0, 0], ["Ti", "2c", "1/3", "2/3", 0.25], ["Ni", "6g", 0.5, 0, 0], ["Ni", "6h", 0.8281, 0.6562, 0.25]], "relaxed_in": "r²SCAN-L", "starting_structure": "a measured one from the Crystallography Open Database", "before_relaxation": {"space_group": "P6_3/mmc", "cell": {"a": 5.096, "c": 8.304}, "sites": [["Ti", "2a", 0, 0, 0], ["Ti", "2c", "1/3", "2/3", 0.25], ["Ni", "6g", 0.5, 0, 0], ["Ni", "6h", 0.8334, 0.6668, 0.25]]}}, "measured": ["Measured at an unlisted temperature: a = 5.096 Å and c = 8.304 Å (Zeitschrift für Kristallographie 101, 78, 1939; COD 1010452). Cells that old were often given in kX units, and so may be 0.2% too short. The relaxed volume is 0.8% smaller. In the measured cell, the relaxed fractional coordinates put every atom within 0.05 Å of its measured place."], "notes_on_the_results": {"notes": ["Relaxed TiNi₃: space group P6_3/mmc, 16 atoms in the primitive cell, 11.58 Å³ per atom, 8.03 g/cm³", "Neighbours: Ti1 has 12 Ni (6 at 2.54 and 6 at 2.56 Å) [cuboctahedron]. Ti2 has 12 Ni at 2.54 Å [anticuboctahedron]. Ni1 has 8 Ni (4 at 2.52 and 4 at 2.54 Å) and 4 Ti at 2.54 Å [cuboctahedron]. Ni2 has 8 Ni (2 at 2.46, 4 at 2.52 and 2 at 2.62 Å) and 4 Ti (2 at 2.54 and 2 at 2.56 Å) [anticuboctahedron]. The shortest Ti–Ti distance is 3.59 Å.", "Formation energy: −0.462 eV per atom, from hcp Ti (space group P6_3/mmc) and ferromagnetic fcc Ni (space group Fm-3m).", "Magnetism: no moments. No lower state came from starting with parallel spins.", "Band gap (r²SCAN-L): none, as the valence and conduction bands overlap, by at least 0.56 eV. The density of states at the Fermi level, averaged over about 0.1 eV, is 0.19 per eV per atom."]}, "run_times": {"this_calculation": ["VASP, r²SCAN-L single point, 2 runs (16 atoms, light settings): 15 min (48 k-points, spin-polarised) and 17 min (196 k-points) on 4 vCPUs (AMD EPYC).", "VASP, r²SCAN-L single point, 3 runs (16 atoms): from 8.2 min to 33 min (both of those: 196 k-points, spin-polarised, light settings) on 16 vCPUs, summing to 50 min.", "The learned potential PET-OMat, finite-difference Hessian to precondition DFT's relaxation (16 atoms): 10 s on 4 vCPUs (Intel Xeon).", "VASP, r²SCAN-L relaxation (16 atoms, 144 k-points, 3 steps): 19 min on 16 vCPUs (AMD EPYC).", "VASP, r²SCAN-L single point with band energies (16 atoms, 320 k-points, bands at 323 k-points): 31 min on 16 vCPUs (Intel Xeon).", "Together these used 29 vCPU-hours."]}}